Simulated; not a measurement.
{"formula": "MgCr2O2(PO4)2", "space_group": "Fddd", "property": "magnetic ground state among collinear orders", "method": {"name": "r²SCAN+U (U = 1 eV on Cr)", "program": "dft", "known_error": "On oxides and halides with a U in our tests, it told rightly whether a magnet has a net moment or is an antiferromagnet in 158 of 184, missed measured ordered moments by 0.3 μB on average, and gave an order to 10 of 11 that really have none. Its competing phases and elements may have used any of our builds. Put on one zero, their energies agreed within 0.13 meV per atom in nine of ten, but about one magnetic run in fifty ended in another state."}, "notes": ["The moments are spins alone, and a site's is that within a sphere whose radius is about 0.4 of its atom's shortest bond.", "A label such as O1 counts that element's sites, in the structure's order.", "The polarisation is averaged over about 0.1 eV."], "caution": "Some of these results are doubtful; see the notes after them.", "values": {"magnetic_order": "ferromagnetic", "kind_of_order_is_decided_in_this_method": false, "net_moment_μB_per_formula_unit": 4.0, "magnetisation_T": 0.3, "site_moments_μB": {"Cr": 1.84, "O1": -0.33}, "spin_polarisation_at_fermi_level_percent": 100, "whole_band_gap_of_the_insulating_spin_eV": 3.91, "list_of_orders": [{"order": "parallel spins", "energy_meV_per_magnetic_atom": 0}, {"order": "spins opposed in none of the Cr–Cr pairs at 3.28 Å and half at 4.32 Å", "energy_meV_per_magnetic_atom": 28}, {"order": "spins opposed in none of the Cr–Cr pairs at 3.28 Å and all at 4.32 Å", "energy_meV_per_magnetic_atom": 38}, {"order": "spins opposed in 1/4 of the Cr–Cr pairs at 3.28 Å and 1/4 at 4.32 Å", "energy_meV_per_magnetic_atom": 62}, {"order": "spins opposed in all of the Cr–Cr pairs at 3.28 Å and all at 4.32 Å", "energy_meV_per_magnetic_atom": 354}]}, "structure": {"origin_choice": 2, "cell": {"a": 7.047, "b": 11.063, "c": 15.775}, "sites": [["Mg", "8a", 0.125, 0.125, 0.125], ["Cr", "16d", 0.5, 0.5, 0.5], ["P", "16g", 0.125, 0.125, 0.3334], ["O", "16g", 0.125, 0.125, 0.5432], ["O", "32h", 0.0469, 0.3647, 0.5251], ["O", "32h", 0.098, 0.0124, 0.8595]], "relaxed_in": "r²SCAN+U (U = 1 eV on Cr)", "starting_structure": "a calculated one from the Materials Project"}, "ground_state": {"method": "r²SCAN+U", "program": "dft", "energy_above_hull_meV_per_atom": 83}, "notes_on_the_results": {"notes": ["By their coarse meshes of k-points, the list's energies can be several meV off.", "The search of magnetic orders also led to another form, with space group Fdd2 and 10.32 Å³ per atom, which is 4 meV per atom lower. That form is ferromagnetic, with moments of up to 1.94 μB within atomic spheres.", "Another structure of this formula, one from the Materials Project in space group P1, lies 47 meV per atom below the crystal.", "The magnetic order is undecided, since the lowest states are too close to rank with confidence. One of them has opposed spins and no net moment, and the values are for another.", "This is the lowest state, but for one that is told of below, found from 17 collinear starts. The list's distances and energies, per Cr, are from rougher runs with fewer k-points, on the structure relaxed from parallel spins. With the two compared states relaxed and with the full k-points, the best other state (spins opposed in 1/4 of the pairs at 3.28 Å and 1/4 at 4.32 Å) lies 0.7 meV per Cr lower. That is so slight that parallel spins are shown by convention. The list leaves out further states, from +124 up.", "The best other state, which lay at +62 meV per Cr in the rougher runs, has relaxed into a structure that differs from the ground state's by a strain of up to 1.1% and shifts of up to 0.38 Å. A start with parallel spins that is relaxed from there ends in another form, 4 meV per atom below the one whose results are given here. So the difference between the orders holds a change of structure, and isn't only a coupling of the spins.", "The electrons with a U may settle in several states, and this is the lowest that a search found in this cell.", "The ground state's Fermi level lies about 1.2 eV below a gap of about 0.6 eV, with 4 holes between them for every 30 atoms. It is a half-metal, with its gap in the minority spin.", "The crystal comes out as a metal with its U, which suits insulators: a U favours moments, and an order of charges or orbitals that would open a gap can be missed."]}}